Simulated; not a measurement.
{"formula": "Rb3AgHg2Cl8", "space_group": "P-3m1", "property": "electric field gradients and quadrupole couplings", "method": {"name": "r²SCAN+rVV10", "program": "dft", "known_error": "These runs use's own PAW data, which differ from the ground state's."}, "notes": ["The gradients are for atoms at rest. Vzz is the tensor's principal value of largest size. A coupling is the size of eQVzz/h, for the isotope's tabulated quadrupole moment Q (Stone, IAEA, INDC(NDS)-0833, 2021). A site's number counts its element's sites in the structure's order.", "Spin–orbit coupling is left out, which can move the gradients at and beside Hg. In our tests it moved some heavy elements' by next to nothing, and Bi's in Bi₂Se₃ by over half.", "We haven't compared a gradient at Hg with measurement, so the known error doesn't cover it.", "The remaining notes are on the crystal's structure and ground state.", "r²SCAN+rVV10 puts Cu's and Ag's filled d levels too high, so such a compound's gap is typically 1 to 2 eV too narrow, and can close."], "values": {"sites": {"Rb1": {"Vzz_1e21_V_per_m2": -3.85, "asymmetry": 0.0, "isotope": "87Rb", "quadrupole_coupling_size_MHz": 12.4, "highest_NQR_line_MHz": 6.22}, "Rb2": {"Vzz_1e21_V_per_m2": -2.61, "asymmetry": 0.0, "isotope": "87Rb", "quadrupole_coupling_size_MHz": 8.42, "highest_NQR_line_MHz": 4.21}, "Ag": {"Vzz_1e21_V_per_m2": -2.43, "asymmetry": 0.0}, "Hg": {"Vzz_1e21_V_per_m2": -22.0, "asymmetry": 0.0, "Vzz_axis": "along c (towards a neighbouring Cl)", "isotope": "201Hg", "quadrupole_coupling_size_MHz": 206, "highest_NQR_line_MHz": 103}, "Cl1": {"Vzz_1e21_V_per_m2": 18.4, "asymmetry": 0.0, "isotope": "35Cl", "quadrupole_coupling_size_MHz": 36.4, "highest_NQR_line_MHz": 18.2}, "Cl2": {"Vzz_1e21_V_per_m2": 14.5, "asymmetry": 0.03, "isotope": "35Cl", "quadrupole_coupling_size_MHz": 28.6, "highest_NQR_line_MHz": 14.3}}}, "structure": {"cell": {"a": 7.226, "c": 9.462}, "sites": [["Rb", "1a", 0, 0, 0], ["Rb", "2d", "1/3", "2/3", 0.406], ["Ag", "1b", 0, 0, 0.5], ["Hg", "2d", "1/3", "2/3", 0.8248], ["Cl", "2d", "1/3", "2/3", 0.077], ["Cl", "6i", 0.1614, 0.8386, 0.6823]], "relaxed_in": "r²SCAN+rVV10", "starting_structure": "a calculated one from the Alexandria database"}, "ground_state": {"method": "r²SCAN+rVV10", "program": "dft", "energy_above_hull_meV_per_atom": 60, "magnetic_order": "none"}, "run_times": {"this_property": ["r²SCAN+rVV10 single point with electric field gradients (14 atoms, 100 k-points): 12 s on 4 vCPUs (Intel Xeon)."]}}